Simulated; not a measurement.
{"formula": "RbHfTiN3", "space_group": "Cmcm", "property": "spin–orbit splittings at the band edges", "method": {"name": "r²SCAN with spin–orbit coupling", "program": "dft", "known_error": "In our tests on 11 semiconductors with no atom heavier than tellurium, r²SCAN's split-off energies were typically 5% under the measured ones (in Carrier and Wei, arXiv:cond-mat/0403409), while its gaps are usually too narrow, and its spin splittings have had only one test against measurement (Sakano et al., arXiv:1205.3005)."}, "notes": ["The bands, and so the gap, were made self-consistent with spin–orbit coupling, with no atom moved.", "The crystal has an inversion, which with time reversal keeps every level twofold, so no band's spins are split.", "Coordinates of k are in the reciprocal axes of the conventional cell.", "The remaining notes are on the crystal's structure and ground state.", "The gap in r²SCAN is typically 20 to 30% too narrow, by our tests."], "values": {"r²SCAN_gap_without_the_coupling_eV": 1.29, "r²SCAN_gap_with_the_coupling_eV": 1.27, "valence_top_at": "near k = (0, 0.08, 0)", "conduction_bottom_at": "Γ", "valence_spin_splitting_meV": 0, "valence_spin_splitting_coefficient_α_eV_Å": 0, "conduction_spin_splitting_meV": 0, "conduction_spin_splitting_coefficient_α_eV_Å": 0}, "structure": {"cell": {"a": 5.722, "b": 10.497, "c": 5.729}, "sites": [["Rb", "4c", 0, 0.2478, 0.25], ["Hf", "4c", 0, 0.5693, 0.25], ["Ti", "4c", 0, 0.937, 0.25], ["N", "4c", 0, 0.7629, 0.25], ["N", "8e", 0.2448, 0, 0]], "relaxed_in": "r²SCAN", "starting_structure": "a calculated one, made by putting other elements into a structure from the Materials Project or the Crystallography Open Database and relaxing it with the learned potential PET-OMat"}, "ground_state": {"method": "r²SCAN", "program": "dft", "energy_above_hull_meV_per_atom": 15, "magnetic_order": "none"}, "notes_on_the_results": {"notes": ["Without the coupling, neither edge is a threefold level that lies clear of the other bands, so no split-off energy is given.", "The remaining notes are on the crystal's structure and ground state.", "The crystal's relaxation began in space group C2/c with 12 atoms in the primitive cell, and ended within 0.03 Å of the higher symmetry of space group Cmcm."]}, "run_times": {"this_property": ["r²SCAN+SOC single point with band energies (12 atoms, 60 k-points, with a search for the band edges over many further k-points): 9 s on 16 vCPUs (AMD EPYC)."]}}